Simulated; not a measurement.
{"formula": "Pt4Cu", "space_group": "R-3m", "property": "electric field gradients and quadrupole couplings", "method": {"name": "r²SCAN", "program": "dft", "known_error": "These runs use's own PAW data, which differ from the ground state's."}, "notes": ["The gradients are for atoms at rest. Vzz is the tensor's principal value of largest size. A coupling is the size of eQVzz/h, for the isotope's tabulated quadrupole moment Q (Stone, IAEA, INDC(NDS)-0833, 2021). A site's number counts its element's sites in the structure's order.", "Spin–orbit coupling is left out, which can move the gradients at and beside Pt. In our tests it moved some heavy elements' by next to nothing, and Bi's in Bi₂Se₃ by over half."], "caution": "Some of these results are doubtful; see the notes after them.", "structure": {"cell": {"a": 2.743, "c": 33.706}, "sites": [["Pt", "6c", 0, 0, 0.2014], ["Pt", "6c", 0, 0, 0.3953], ["Cu", "3a", 0, 0, 0]], "relaxed_in": "r²SCAN", "starting_structure": "a calculated one from the Alexandria database"}, "values": {"sites": {"Pt1": {"Vzz_1e21_V_per_m2": -3.16, "asymmetry": 0.0, "Vzz_axis": "along c"}, "Pt2": {"Vzz_1e21_V_per_m2": -4.73, "asymmetry": 0.0, "Vzz_axis": "along c"}, "Cu": {"Vzz_1e21_V_per_m2": -2.41, "asymmetry": 0.0, "isotope": "63Cu", "quadrupole_coupling_size_MHz": 12.8, "highest_NQR_line_MHz": 6.4}}}, "ground_state": {"method": "r²SCAN", "program": "dft", "energy_above_hull_meV_per_atom": 50, "magnetic_order": "none"}, "notes_on_the_results": {"notes": ["At Pt1, a coarser mesh of k-points changes the gradient by 9%.", "By Löwdin's projections in the DFT code, Pt1's d orbitals hold 8.95 electrons, and dxy + dx²−y² − (dxz + dyz)/2 − dz² is −0.12, with z along the axis of Vzz; Pt2's d orbitals hold 9.01 electrons, and dxy + dx²−y² − (dxz + dyz)/2 − dz² is −0.20, with z along the axis of Vzz. These counts move charge from anions to cations, so they compare only between sites with like neighbours, and to about 0.03 electron. A positive imbalance makes Vzz more positive, but uneven p orbitals, which aren't counted, often outweigh it.", "The gradient at Pt1 and Pt2 is what is left of large parts that cancel.", "At Cu, a coarser mesh of k-points may change the gradient by up to a quarter, or by 0.04 × 10²¹ V/m² where it is small.", "We haven't compared a gradient at Pt1 and Pt2 with measurement, so the known error doesn't cover it."]}, "run_times": {"this_property": ["r²SCAN single point with electric field gradients (5 atoms, 5,400 k-points): 79 s on 4 vCPUs (Intel Xeon).", "r²SCAN single point with electric field gradients on a coarser k-mesh as a check (5 atoms, 2,738 k-points): 10 s on 4 vCPUs (AMD EPYC).", "r²SCAN single point (5 atoms, 1,568 k-points): 45 s on 4 vCPUs (Intel Xeon).", "Together these used 8.9 vCPU-minutes."]}}